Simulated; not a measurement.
{"property": "hyperfine couplings of a paramagnetic defect, as ESR and ENDOR would see them", "host": "monoclinic HfO₂", "formula": "HfO2", "defect": "La on a site of Hf next to Zr on a site of Hf", "symbol": "La_Hf–Zr_Hf", "charge": 2, "spin_S": "3/2", "method": "Every coupling is calculated by DFT, and not measured, in the plane-wave PAW program VASP 6.6.1 (a patched build), with the tensors as in Szász, Hornos, Marsman and Gali (Phys. Rev. B 88, 075202). Each is under its method's name: the screened hybrid HSE06; DD-PBE0, an unscreened hybrid with a share of 1/ε∞ = 0.22 of exact exchange (with ε∞ from r²SCAN in our DFT code); the meta-GGA r²SCAN; or the GGA PBEsol. With less exact exchange a trapped carrier tends to spread further. The cell has 144 sites, on r²SCAN's lattice from our DFT code, with the Γ point alone, a cutoff of 400 eV and the PAW files Hf_sv, La_GW, O and Zr_sv_GW. The starting structure and the spin came from an earlier search over sites, shapes and spins, in r²SCAN and HSE06 in our DFT code. HSE06 relaxed it at that spin, aiming at forces under 0.05 eV/Å. Each method was then made self-consistent at that one structure and spin, from HSE06's orbitals. The contact term includes VASP's perturbative term for the core's polarisation at O, which VASP finds with a GGA's potential in every method. It leaves out the frozen core's polarisation at Hf, La and Zr. No quadrupole coupling is given for La and Hf, as the field gradient there depends too much on the PAW file or on spin–orbit coupling. No zero-field splitting is given, since this method can't give one for spins on heavier atoms or on separate anions. The calculation is scalar-relativistic, with no spin–orbit coupling, and so has no g shift and no orbital term. It has no vibrations either. Nuclear spins, moments and abundances are from EasySpin's table, after Stone (IAEA INDC(NDS)-0658 and 0650).", "lab_check": "For nuclei other than transition-metal guests' own, the method passed its check against 73 measured couplings of 45 centres: HSE06's median error in a coupling's size was 7%, with 65 within 30%. DD-PBE0's was 7%, r²SCAN's 10% and PBEsol's 19%. HSE06's median error in 16 measured quadrupole couplings' sizes was 8%, and 58 of 71 centres had the point group of their source's model. Signs weren't checked, and many of the measured values were read from abstracts or from others' tables. Another 8 measured centres have no finished calculation.", "known_error": "In tests in HSE06 on a few centres, the largest coupling of the atom with the most spin changed by up to 7% in a cell twice as large (5 centres, in SiC, AlN, Si₃N₄ and HfO₂), by up to 3% with a higher cutoff and finer grids (9 centres), and by under 1% when relaxed further (10). In the first two of those tests, weaker couplings changed by up to 11% and 6%. All of those were at the Γ point. For five more centres in smaller cells of InGaZnO₄, In₂O₃ and ZnO, three of them at a mean-value point, the higher cutoff and finer grids changed none by over 4%. In narrower gaps the spin reaches further, and the errors are larger: for Se⁺ in Si, in PBEsol, 512 sites on a mesh changed the nearest Si's coupling by about 20%, and a weaker one by over a factor of two. Each PAW file was tested on a few small radicals or free ions, against all-electron X2C in PySCF in the same functional, with the coupling's operator by our own code. Each isotope below has VASP's error in a for the worst test with s-like spin, and for the worst with pure p or d spin, whose a comes from polarisation alone, where there was such a test. Those errors are percentages of the all-electron HSE06 value, and a positive one lies on the side away from zero. With p or d spin, much of r²SCAN's and PBEsol's difference from HSE06 in a is this error in the core's treatment, so b and the atoms' spins compare the functionals more fairly. The field gradients weren't tested in that way. Quadrupole couplings of B, Zn, Ga, Ge and In may be somewhat off. Searching 61 defects again, with three times the random moves, found a lower state at 7 of their 183 stable charges (4%).", "definitions": "Couplings are for H = S·A·I, with the state's whole spin S, and include the sign of the isotope's magnetic moment. The isotropic part a is the contact term. The axial part b is half of the dipolar principal value of largest size, so an axial tensor has a + 2b along its axis and a − b across it. At g = 2, 28.0 MHz splits a line by 1 mT. Vzz is the electric field gradient's principal value of largest size, and η is |Vxx − Vyy|/|Vzz|. In the methods other than HSE06, b and Vzz are from the principal values whose axes lie nearest to HSE06's. An atom's spin is the net spin, in electrons, of all the space that is nearer to it than to any other atom, so a vacancy's is shared among its neighbours. The parts by angular momentum are those within its PAW sphere, which misses much of a diffuse orbital and can take in some of a neighbour's. Places are in Å from the defect's middle. They and the axes are in the Cartesian frame of the primitive cell below. A small v is a vacancy.", "notes": ["A small a of Zr is rough, and wasn't used in finding the point group. The couplings were calculated with VASP's fine grid doubled. "], "structure_in_HSE06": {"in_words": "One Zr lies on a 7-fold site of Hf, with 7 O at 2.05 to 2.19 Å. One La lies on a 7-fold site of Hf, with 7 O at 2.34 to 2.42 Å. Those two atoms are 4.04 Å apart.", "atoms_as_element_x_y_z_spin": ["Zr 1.47 1.37 -0.19 -0.03", "La -1.47 -1.37 0.19 0.04", "O -0.47 0.70 -0.30 0.52", "O 0.09 2.80 0.48 0.43", "O 2.95 2.50 -1.18 0.00", "O 2.00 -0.09 1.28 0.00", "O 2.38 -0.21 -1.37 0.00", "O 2.44 2.43 1.45 0.00", "O 0.65 1.99 -2.13 0.01", "O 0.63 -2.31 0.61 0.49", "O -0.78 -0.60 2.30 0.01", "O -2.47 -2.87 -1.35 0.05", "O -2.76 -2.92 1.48 0.01", "O -3.20 -0.09 1.29 0.01", "O -2.70 -0.12 -1.48 0.01", "O -4.72 -3.09 -2.07 0.81", "O 2.48 -2.75 1.49 0.45"]}, "spin_on_all_atoms_by_element": {"HSE06": {"Hf": -0.08, "La": 0.04, "O": 3.07, "Zr": -0.03}, "DD-PBE0": {"Hf": -0.08, "La": 0.04, "O": 3.06, "Zr": -0.03}, "r²SCAN": {"Hf": -0.09, "La": 0.04, "O": 3.07, "Zr": -0.02}, "PBEsol": {"Hf": -0.07, "La": 0.05, "O": 3.04, "Zr": -0.02}}, "isotopes": {"¹³⁹La": {"I": "7/2", "γ/2π_MHz/T": 6.061, "Q_barn": 0.2, "natural_abundance_percent": 99.91, "tests_on_radicals": {"with pure d spin": "none", "with s-like spin": {"all_electron_a_in_HSE06_MHz": 2920, "VASP's_error_percent": {"HSE06": -8, "r²SCAN": -11, "PBEsol": -17}}, "VASP's_error_in_b_in_HSE06_percent": -2}}, "⁹¹Zr": {"I": "5/2", "γ/2π_MHz/T": -3.975, "Q_barn": -0.176, "natural_abundance_percent": 11.22, "tests_on_radicals": {"with pure d spin": {"all_electron_a_in_HSE06_MHz": 241, "VASP's_error_percent": {"HSE06": 16, "r²SCAN": 58}}, "with s-like spin": {"all_electron_a_in_HSE06_MHz": -255, "VASP's_error_percent": {"HSE06": -12, "r²SCAN": -9, "PBEsol": -10}}, "VASP's_error_in_b_in_HSE06_percent": 0}}, "¹⁷O": {"I": "5/2", "γ/2π_MHz/T": -5.774, "Q_barn": -0.0256, "natural_abundance_percent": 0.038, "tests_on_radicals": {"with s-like spin": {"all_electron_a_in_HSE06_MHz": -275, "VASP's_error_percent": {"HSE06": 3, "r²SCAN": 15, "PBEsol": 6}}, "with pure p spin": {"all_electron_a_in_HSE06_MHz": -58.8, "VASP's_error_percent": {"HSE06": 5, "r²SCAN": 69, "PBEsol": 19}}, "VASP's_error_in_b_in_HSE06_percent": 2}}, "¹⁷⁷Hf": {"I": "7/2", "γ/2π_MHz/T": 1.728, "Q_barn": 3.37, "natural_abundance_percent": 18.6, "tests_on_radicals": {"with pure d spin": "none", "with s-like spin": {"all_electron_a_in_HSE06_MHz": 511, "VASP's_error_percent": {"HSE06": 10, "r²SCAN": 10, "PBEsol": 12}}, "VASP's_error_in_b_in_HSE06_percent": -7}}}, "about_the_shells": "No symmetry was imposed on the runs. The approximate point group has those of the crystal's operations that keep the nearby atoms within 0.07 Å (0.2 Å in a flexible network, if its bonds match), and the main spins and their couplings within 15%, in HSE06 or on a mesh if one was run. Spins and tensors are averaged over it, since the supercell and its k-point often have less symmetry than the defect. Where they split like nuclei by more than that, the group found is too low. A shell is the nuclei of one element that lie about as far from the defect's middle and whose principal values match within about 5% of the largest, by symmetry or by chance. Its values are their mean, and its place, neighbours and axis are those of one of them. Only the defect's own atoms, those with the most spin and the most strongly coupled are given, and none that lies nearly as close to the defect's image in the next cell. The values are for one frozen structure, whose spin can be gathered on fewer atoms than ESR finds. A real centre that hops or tunnels between like distortions shows their average, and one on another of the host's sites may differ.", "approximate_point_group": "C1", "shells": [{"nucleus": "¹³⁹La", "count": 1, "role": "the defect's own", "place_Å": "-1.47 -1.37 0.19", "from_the_nearest_atom_with_the_most_spin_Å": 4.31, "neighbours": "7 O at 2.34 to 2.42 Å", "spin_on_each_atom": {"HSE06": 0.039, "DD-PBE0": 0.04, "r²SCAN": 0.043, "PBEsol": 0.048}, "spin_in_its_sphere_in_HSE06": {"s": 0.006, "p": 0.027, "d": 0.004, "f": 0.006}, "isotropic_a_MHz": {"HSE06": 67.6, "DD-PBE0": 67.1, "r²SCAN": 79.1, "PBEsol": 56.1}, "axial_b_MHz": {"HSE06": -10.1, "DD-PBE0": -10.2, "r²SCAN": -11.0, "PBEsol": -11.6}, "principal_values_in_HSE06_MHz": [86.7, 68.7, 47.3]}, {"nucleus": "⁹¹Zr", "count": 1, "role": "the defect's own", "place_Å": "1.47 1.37 -0.19", "from_the_nearest_atom_with_the_most_spin_Å": 7.86, "neighbours": "7 O at 2.05 to 2.19 Å", "spin_on_each_atom": {"HSE06": -0.027, "DD-PBE0": -0.026, "r²SCAN": -0.023, "PBEsol": -0.016}, "spin_in_its_sphere_in_HSE06": {"s": -0.004, "p": -0.001, "d": -0.021}, "isotropic_a_MHz": {"HSE06": 4.59, "DD-PBE0": 4.27, "r²SCAN": 4.22, "PBEsol": 3.41}, "axial_b_MHz": {"HSE06": -0.24, "DD-PBE0": -0.23, "r²SCAN": -0.18, "PBEsol": -0.12}, "principal_values_in_HSE06_MHz": [4.87, 4.8, 4.11], "axis_of_b_in_HSE06": "0.61 -0.20 0.76", "quadrupole_coupling_eQVzz/h_MHz": {"HSE06": 11.2, "DD-PBE0": 11.3, "r²SCAN": 11.0, "PBEsol": 12.2}, "η_in_HSE06": 0.88}, {"nucleus": "¹⁷O", "count": 1, "role": "the one with the most spin in HSE06", "place_Å": "-4.72 -3.09 -2.07", "neighbours": "3 Hf at 2.13 to 2.28 Å and 1 O at 2.37 Å", "spin_on_each_atom": {"HSE06": 0.809, "DD-PBE0": 0.79, "r²SCAN": 0.678, "PBEsol": 0.503}, "spin_in_its_sphere_in_HSE06": {"s": 0.012, "p": 0.65}, "isotropic_a_MHz": {"HSE06": -15.1, "DD-PBE0": -14.1, "r²SCAN": -27.2, "PBEsol": -6.47}, "core's_part_of_a_in_HSE06_MHz": 34.2, "axial_b_MHz": {"HSE06": -40.3, "DD-PBE0": -39.5, "r²SCAN": -34.2, "PBEsol": -24.5}, "principal_values_in_HSE06_MHz": [-95.6, 25.2, 25.1], "axis_of_b_in_HSE06": "-0.65 0.66 0.37", "quadrupole_coupling_eQVzz/h_MHz": {"HSE06": -14.1, "DD-PBE0": -13.8, "r²SCAN": -11.6, "PBEsol": -7.75}, "η_in_HSE06": 0.18}, {"nucleus": "¹⁷O", "count": 1, "place_Å": "-0.47 0.70 -0.30", "from_the_nearest_atom_with_the_most_spin_Å": 5.96, "neighbours": "1 Zr at 2.05 Å, 1 Hf at 2.22 Å, 1 O at 2.31 Å and 1 La at 2.36 Å", "spin_on_each_atom": {"HSE06": 0.52, "DD-PBE0": 0.511, "r²SCAN": 0.469, "PBEsol": 0.406}, "spin_in_its_sphere_in_HSE06": {"s": 0.011, "p": 0.436}, "isotropic_a_MHz": {"HSE06": -21.1, "DD-PBE0": -19.8, "r²SCAN": -26.7, "PBEsol": -12.4}, "core's_part_of_a_in_HSE06_MHz": 23.2, "axial_b_MHz": {"HSE06": -27.1, "DD-PBE0": -26.6, "r²SCAN": -24.5, "PBEsol": -20.4}, "principal_values_in_HSE06_MHz": [-75.2, 6.08, 5.92], "axis_of_b_in_HSE06": "-0.07 0.93 0.35", "quadrupole_coupling_eQVzz/h_MHz": {"HSE06": -9.12, "DD-PBE0": -8.94, "r²SCAN": -7.93, "PBEsol": -6.51}, "η_in_HSE06": 0.08}, {"nucleus": "¹⁷O", "count": 1, "place_Å": "2.48 -2.75 1.49", "from_the_nearest_atom_with_the_most_spin_Å": 8.04, "neighbours": "1 O at 2.10 Å and 4 Hf at 2.20 to 2.45 Å", "spin_on_each_atom": {"HSE06": 0.448, "DD-PBE0": 0.445, "r²SCAN": 0.42, "PBEsol": 0.384}, "spin_in_its_sphere_in_HSE06": {"s": 0.012, "p": 0.384}, "isotropic_a_MHz": {"HSE06": -25.0, "DD-PBE0": -24.0, "r²SCAN": -30.9, "PBEsol": -17.6}, "core's_part_of_a_in_HSE06_MHz": 20.8, "axial_b_MHz": {"HSE06": -24.3, "DD-PBE0": -24.1, "r²SCAN": -22.8, "PBEsol": -20.1}, "principal_values_in_HSE06_MHz": [-73.7, -0.86, -0.55], "axis_of_b_in_HSE06": "0.89 -0.08 0.45", "quadrupole_coupling_eQVzz/h_MHz": {"HSE06": -7.16, "DD-PBE0": -7.09, "r²SCAN": -6.48, "PBEsol": -5.57}, "η_in_HSE06": 0.06}, {"nucleus": "¹⁷O", "count": 1, "place_Å": "0.63 -2.31 0.61", "from_the_nearest_atom_with_the_most_spin_Å": 6.03, "neighbours": "2 Hf at 2.05 to 2.11 Å, 1 O at 2.10 Å and 1 La at 2.34 Å", "spin_on_each_atom": {"HSE06": 0.487, "DD-PBE0": 0.482, "r²SCAN": 0.46, "PBEsol": 0.419}, "spin_in_its_sphere_in_HSE06": {"s": 0.01, "p": 0.425}, "isotropic_a_MHz": {"HSE06": -19.2, "DD-PBE0": -18.1, "r²SCAN": -26.0, "PBEsol": -12.0}, "core's_part_of_a_in_HSE06_MHz": 23.1, "axial_b_MHz": {"HSE06": -26.9, "DD-PBE0": -26.7, "r²SCAN": -25.6, "PBEsol": -22.5}, "principal_values_in_HSE06_MHz": [-73.1, 7.94, 7.45], "axis_of_b_in_HSE06": "0.91 -0.18 0.38", "quadrupole_coupling_eQVzz/h_MHz": {"HSE06": -8.16, "DD-PBE0": -8.05, "r²SCAN": -7.38, "PBEsol": -6.35}, "η_in_HSE06": 0.31}, {"nucleus": "¹⁷O", "count": 1, "place_Å": "0.09 2.80 0.48", "from_the_nearest_atom_with_the_most_spin_Å": 8.02, "neighbours": "1 Zr at 2.10 Å, 2 Hf at 2.10 to 2.24 Å and 1 O at 2.31 Å", "spin_on_each_atom": {"HSE06": 0.426, "DD-PBE0": 0.425, "r²SCAN": 0.403, "PBEsol": 0.366}, "spin_in_its_sphere_in_HSE06": {"s": 0.01, "p": 0.363}, "isotropic_a_MHz": {"HSE06": -17.9, "DD-PBE0": -16.8, "r²SCAN": -22.8, "PBEsol": -9.81}, "core's_part_of_a_in_HSE06_MHz": 19.5, "axial_b_MHz": {"HSE06": -22.7, "DD-PBE0": -22.6, "r²SCAN": -21.2, "PBEsol": -18.4}, "principal_values_in_HSE06_MHz": [-63.3, 4.98, 4.44], "axis_of_b_in_HSE06": "0.46 0.88 0.07", "quadrupole_coupling_eQVzz/h_MHz": {"HSE06": -6.97, "DD-PBE0": -6.95, "r²SCAN": -6.35, "PBEsol": -5.47}, "η_in_HSE06": 0.23}, {"nucleus": "¹⁷⁷Hf", "count": 1, "place_Å": "0.91 -1.63 2.59", "from_the_nearest_atom_with_the_most_spin_Å": 7.45, "neighbours": "7 O at 2.00 to 2.30 Å", "spin_on_each_atom": {"HSE06": -0.013, "DD-PBE0": -0.013, "r²SCAN": -0.012, "PBEsol": -0.009}, "spin_in_its_sphere_in_HSE06": {"s": -0.001, "d": -0.013}, "isotropic_a_MHz": {"HSE06": -7.94, "DD-PBE0": -7.58, "r²SCAN": -6.62, "PBEsol": -5.18}, "axial_b_MHz": {"HSE06": 0.41, "DD-PBE0": 0.41, "r²SCAN": 0.42, "PBEsol": 0.48}, "principal_values_in_HSE06_MHz": [-8.72, -7.97, -7.12]}], "agreement_between_methods": {"about": "Each is against HSE06. The overlap is 1 − Σ|s − s′|/Σ(|s| + |s′|) over all atoms, and is 1 where their spins are the same. The counts and the mean are over the shells above that have a principal value of 5 MHz or more in HSE06, and the mean is of the changes' sizes, in the principal value whose axis lies nearest to that of HSE06's largest. DD-PBE0 has nearly HSE06's share of exact exchange in this host, so their agreement is little test.", "DD-PBE0": {"overlap_of_the_atoms'_spins": 0.99, "shells_with_the_same_sign_of_a": "7 of 7", "same_strongest_shell": true, "mean_change_in_the_largest_principal_value_percent": 2}, "r²SCAN": {"overlap_of_the_atoms'_spins": 0.92, "shells_with_the_same_sign_of_a": "7 of 7", "same_strongest_shell": false, "mean_change_in_the_largest_principal_value_percent": 6}, "PBEsol": {"overlap_of_the_atoms'_spins": 0.81, "shells_with_the_same_sign_of_a": "7 of 7", "same_strongest_shell": false, "mean_change_in_the_largest_principal_value_percent": 26}}, "host_crystal": {"space_group": "P2_1/c", "primitive_cell_Å": ["5.1136 0.0000 -0.0068", "0.0000 5.1816 0.0000", "-0.8647 0.0000 5.2237"], "supercell_matrix": [[-1, 2, -1], [1, 2, 1], [2, -1, -1]], "nearest_image_Å": 12.4}, "run_times": ["a rough start in PBEsol or PBEsol+U, an HSE06 relaxation, and the couplings in HSE06 and then in the three other methods, in VASP (144 atoms): 11,233 s on 16 vCPUs (Intel Xeon)."]}